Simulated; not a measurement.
{"material": "amorphous Ge₃₇Se₄₆Te₁₇", "family": "infrared chalcogenide glasses", "design": {"base": "Se", "second": "Ge", "second_percent": 37, "third": "Te", "third_percent": 17, "fourth": null, "fourth_percent": 0}, "nominal_atomic_percent": {"Ge": 37.0, "Se": 46.0, "Te": 17.0}, "method": "One cell of this glass, which learned potentials quenched from the melt and DFT then relaxed. One cell's values scatter about the glass's. The melts were cooled under a load, which was chosen to bring six trial glasses near their measured densities. So fast a quench leaves more disorder than a real glass has, and the composition may really crystallise or unmix. VASP then calculated the cells in r²SCAN+rVV10 at one k-point, without spin. A cell counts as relaxed if no force is over 0.15 eV/Å. A learned potential proposes how the ions follow a strain or a field, and directions in which it slides are pinned. That can leave one cell's modulus a fifth too high. The moduli are Voigt's averages, an upper bound. Neighbours are counted within 0.4 Å of the sum of their covalent radii but not across four-membered rings, and their means are over the atoms. The mean bond length averages each kind of bond's median. The formation energy is from the elements' crystals and molecules, whose runs had their own cutoff and k-meshes, with no correction. The electrons' responses are plain r²SCAN's. The spectrum is of independent electrons on a finer mesh, with the empty bands raised by HSE06's shift. Tauc's line is fitted where α is 100,000 to 400,000 per cm. The index is at 1550 nm, from that spectrum alone. The index leaves out the defects' absorption, below the Tauc gap or under 0.25 eV in r²SCAN. A nearly gapless cell's index can be a fifth from the others'.", "check_against_measurements": {"summary": "Against measurements on chalcogenide films and glasses, this method's mean error, and its root-mean-square error in a change, were: density 3% low and 4% (32 cases, and 1 with no value); Young's modulus 14% low and 20% (32 cases); index 7% high and 11% (18 cases); dielectric constant κ 4% high and 24% (8 cases, and 2 with no value); Tauc gap 22% low and 29% (27 cases). Over amorphous materials of all sorts, they were 1% high and 2% for 50 bond lengths, and 1% high and 13% for 53 coordination numbers. Between like materials the Tauc gap did no better than predicting no change. There were too few cases to judge dielectric constant κ. No formation energy or thermal conductivity was compared.", "properties": {"density": {"bar": "met", "least_change_taken_as_resolved": "10%"}, "Young's modulus": {"bar": "missed, with an error in a change of 20%, against a bar of 13% and 44% for predicting no change", "least_change_taken_as_resolved": "22%"}, "refractive index": {"bar": "missed, with an error in a change of 11%, against a bar of 3.5% and 22% for predicting no change", "least_change_taken_as_resolved": "13%"}, "mean bond length": {"bar": "missed, with an error in a change of 2.7% among films, against a bar of 2% and 22% for predicting no change", "least_change_taken_as_resolved": "4%"}, "mean coordination number": {"bar": "missed, with an error in a change of 13% (15% among films), against a bar of 10% and 69% for predicting no change", "least_change_taken_as_resolved": "17%"}}, "failed": {"Tauc gap, between like materials": "an error in a change of 29%, against a bar of 9% and 24% for predicting no change"}}, "atoms_in_the_cell": {"Ge": 37, "Se": 46, "Te": 17}, "density_g_per_cm3": 4.678, "youngs_modulus_gpa": 19.324, "mean_coordination": 2.74, "mean_bond_length_angstrom": 2.465, "formation_energy_ev_per_atom": -0.125, "bulk_modulus_gpa": 16.079, "shear_modulus_gpa": 7.434, "failures": [], "structure_from_the_learned_potential": {"cubic_cell_side_angstrom": 14.4, "positions_angstrom": {"Ge": [[8.04, 6.077, 1.692], [10.557, 12.928, 14.255], [14.079, 13.794, 4.486], [5.465, 2.407, 10.655], [0.637, 13.765, 9.298], [13.895, 4.398, 11.824], [6.105, 8.977, 13.531], [4.486, 0.125, 10.331], [6.088, 8.801, 6.254], [7.237, 3.066, 14.087], [3.443, 11.822, 12.5], [5.225, 9.293, 10.035], [13.915, 2.984, 9.459], [13.388, 6.124, 4.367], [7.244, 11.389, 4.66], [8.259, 4.086, 8.261], [3.513, 1.553, 3.408], [0.373, 6.902, 7.394], [10.784, 6.656, 13.887], [2.967, 12.93, 1.694], [12.492, 9.478, 13.674], [12.426, 3.038, 0.06], [8.562, 1.044, 6.433], [2.067, 1.32, 6.54], [5.058, 6.12, 3.886], [0.445, 6.549, 12.934], [8.932, 14.275, 3.098], [11.342, 5.851, 7.372], [1.703, 6.069, 2.204], [14.357, 8.408, 4.183], [13.706, 11.893, 1.91], [9.653, 9.859, 12.513], [10.434, 12.364, 5.704], [2.461, 7.97, 10.24], [7.243, 8.364, 2.453], [9.152, 1.723, 0.56], [4.01, 1.318, 13.822]], "Se": [[2.053, 0.41, 0.47], [13.104, 0.725, 9.663], [7.257, 5.431, 13.886], [4.911, 8.021, 2.527], [11.107, 6.069, 4.989], [1.309, 11.959, 3.228], [10.409, 9.74, 0.42], [13.262, 7.4, 0.228], [8.07, 8.763, 4.721], [4.95, 10.694, 5.61], [1.617, 2.93, 8.254], [13.997, 4.911, 2.415], [5.129, 13.859, 12.654], [12.761, 7.297, 8.581], [5.782, 10.84, 11.817], [1.605, 8.423, 2.525], [5.447, 2.224, 1.074], [0.176, 4.975, 6.041], [11.566, 4.537, 12.555], [0.968, 1.565, 4.416], [3.138, 9.939, 9.092], [8.528, 11.625, 6.849], [4.378, 13.595, 3.408], [11.677, 9.012, 11.518], [1.634, 13.456, 7.179], [0.705, 8.575, 11.669], [10.055, 1.95, 2.763], [1.076, 8.862, 6.241], [8.056, 8.198, 12.128], [2.161, 0.177, 10.908], [11.894, 3.454, 7.858], [3.585, 11.05, 0.453], [2.048, 6.125, 8.847], [10.039, 12.183, 3.35], [7.026, 9.157, 8.494], [3.065, 4.84, 3.726], [7.17, 0.138, 4.689], [6.95, 4.745, 3.346], [14.239, 11.582, 9.897], [13.031, 14.107, 2.214], [7.522, 2.133, 11.875], [8.105, 13.948, 0.858], [8.449, 3.381, 6.018], [10.335, 5.534, 1.725], [5.066, 6.663, 6.228], [0.165, 2.661, 13.279]], "Te": [[10.022, 2.715, 9.65], [9.339, 12.34, 11.943], [2.673, 6.051, 14.229], [13.926, 11.629, 13.741], [11.861, 11.729, 9.004], [5.575, 13.052, 8.532], [12.469, 10.944, 6.386], [4.457, 1.971, 5.953], [9.071, 6.531, 8.347], [10.912, 1.096, 13.153], [5.76, 4.24, 8.896], [11.07, 0.434, 6.119], [12.441, 9.958, 3.252], [4.633, 7.075, 11.291], [7.348, 10.528, 1.096], [7.854, 0.315, 8.871], [3.637, 3.346, 12.206]]}}, "structure_relaxed_by_dft": {"cubic_cell_side_angstrom": 14.444, "positions_angstrom": {"Ge": [[8.034, 6.154, 1.713], [10.37, 13.152, 14.39], [14.391, 13.713, 4.686], [5.35, 2.512, 10.719], [0.87, 13.495, 8.825], [13.975, 4.413, 11.729], [5.999, 9.031, 13.53], [4.537, 0.206, 10.333], [6.078, 8.906, 6.249], [7.065, 3.209, 14.18], [3.405, 11.875, 12.491], [5.225, 9.348, 10.018], [0.763, 2.124, 10.039], [13.44, 6.034, 4.467], [7.199, 11.511, 4.633], [8.224, 4.121, 8.284], [3.505, 1.486, 3.186], [0.271, 6.879, 7.553], [10.809, 6.629, 13.98], [2.946, 12.87, 1.608], [12.466, 9.47, 13.86], [12.346, 3.203, 0.08], [8.543, 1.096, 6.501], [2.489, 1.317, 6.468], [5.017, 6.189, 3.911], [0.417, 6.54, 13.004], [8.994, 14.335, 3.153], [11.329, 5.831, 7.453], [1.697, 6.042, 2.238], [14.375, 8.325, 4.276], [13.747, 11.861, 2.077], [9.619, 9.941, 12.685], [10.431, 12.424, 5.679], [2.418, 8.008, 10.362], [7.23, 8.438, 2.468], [9.012, 1.895, 0.644], [3.843, 1.284, 13.838]], "Se": [[1.9, 0.254, 0.384], [13.664, 0.663, 8.657], [7.197, 5.566, 13.945], [4.882, 8.107, 2.562], [11.146, 6.102, 5.064], [1.407, 11.888, 3.264], [10.37, 9.814, 0.547], [13.261, 7.364, 0.305], [8.079, 8.907, 4.734], [4.916, 10.785, 5.589], [2.288, 2.853, 8.241], [14.06, 4.832, 2.495], [5.086, 13.94, 12.717], [12.686, 7.373, 8.655], [5.743, 10.925, 11.792], [1.554, 8.39, 2.586], [5.143, 2.422, 1.058], [0.113, 4.921, 6.234], [11.59, 4.674, 12.588], [1.079, 1.527, 4.526], [3.115, 9.904, 9.076], [8.499, 11.71, 6.815], [4.452, 13.623, 3.215], [11.644, 9.108, 11.675], [2.369, 13.385, 6.979], [0.83, 8.717, 11.921], [10.066, 2.0, 2.804], [1.047, 8.787, 6.334], [8.027, 8.288, 12.219], [2.132, 14.386, 10.741], [11.891, 3.546, 7.991], [3.56, 10.985, 0.369], [1.951, 6.124, 9.031], [10.071, 12.196, 3.315], [7.021, 9.318, 8.483], [3.048, 4.865, 3.813], [7.205, 0.159, 4.723], [6.906, 4.817, 3.352], [14.436, 11.39, 9.552], [13.117, 14.071, 2.519], [7.38, 2.273, 11.967], [7.972, 14.15, 0.961], [8.455, 3.415, 6.037], [10.287, 5.434, 1.748], [5.061, 6.766, 6.253], [0.174, 3.011, 13.65]], "Te": [[10.058, 2.876, 9.674], [9.297, 12.422, 12.053], [2.705, 6.109, 14.339], [13.893, 11.651, 13.946], [11.997, 11.784, 9.016], [5.668, 13.244, 8.492], [12.365, 10.88, 6.383], [4.729, 2.116, 5.527], [9.006, 6.585, 8.264], [10.704, 1.206, 13.207], [5.654, 4.031, 8.68], [11.027, 0.474, 6.122], [12.434, 9.865, 3.298], [4.699, 7.111, 11.248], [7.311, 10.586, 1.047], [7.985, 0.322, 8.985], [3.318, 3.242, 12.157]]}}, "run_times": ["melt and quench on a learned NEP in LAMMPS, and an anneal on PET-MAD-S 1.6, 6 runs (100 atoms): 672 to 730 s each on 4 vCPUs (Intel Xeon).", "r²SCAN+rVV10 relaxation in VASP, 6 runs (100 atoms): 344 to 1,231 s each on 16 vCPUs (AMD EPYC).", "r²SCAN response to a field in VASP, 4 runs (100 atoms): 1,457 to 3,873 s each on 16 vCPUs (AMD EPYC, Intel Xeon).", "r²SCAN+rVV10 force constants in VASP, 4 runs (100 atoms): 381 to 635 s each on 16 vCPUs (AMD EPYC, Intel Xeon).", "r²SCAN+rVV10 elastic constants in VASP, 6 runs (100 atoms): 683 to 1,355 s each on 16 vCPUs (AMD EPYC).", "HSE06 levels in VASP, 4 runs (100 atoms): 163 to 220 s each on 16 vCPUs (AMD EPYC, Intel Xeon).", "r²SCAN optical spectrum in VASP, 4 runs (100 atoms): 397 to 734 s each on 16 vCPUs (AMD EPYC, Intel Xeon)."]}